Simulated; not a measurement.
{"formula": "Ga7AlSb8", "space_group": "F-43m", "property": "electronic permittivity and Born charges", "method": {"name": "HSE06 perturbation theory, with the ions held, on the structure from r²SCAN+rVV10", "program": "dft", "known_error": "In our tests of HSE06 on 19 crystals without moments, the electronic permittivity was typically 2% from the measured one, and at worst 35% too low."}, "notes": ["The structure's stability wasn't tested in HSE06.", "The values leave out spin–orbit coupling.", "The remaining notes are on the crystal's structure and ground state.", "Without spin–orbit coupling, a narrow gap in r²SCAN+rVV10 of a compound of Sb, Te, Hg or Tl can be too wide as well as too narrow.", "With spin–orbit coupling a gap in r²SCAN+rVV10 is usually too narrow, so it needn't be nearer the real one than the gap without."], "caution": "Some of these results are doubtful; see the notes after them.", "values": {"electronic_permittivity": null, "refractive_index": null, "principal_refractive_indices": null, "birefringence": null, "reflectance_below_the_gap": null, "electronic_polarisability_Å3_per_formula_unit": null, "electronic_permittivity_tensor": null, "born_charges_e": null}, "structure": {"cell": {"a": 12.222}, "sites": [["Ga", "4a", 0, 0, 0], ["Ga", "24g", 0.0002, 0.25, 0.25], ["Al", "4b", 0.5, 0.5, 0.5], ["Sb", "16e", 0.3746, 0.3746, 0.3746], ["Sb", "16e", 0.875, 0.875, 0.875]], "relaxed_in": "r²SCAN+rVV10", "starting_structure": "an ordered model of a disordered alloy, made by putting other elements into a structure from the Materials Project or the Crystallography Open Database and relaxing it with the learned potential PET-OMat"}, "ground_state": {"method": "r²SCAN+rVV10", "program": "dft", "energy_above_hull_meV_per_atom": 1, "magnetic_order": "none"}, "notes_on_the_results": {"notes": ["The numbers that follow are only as calculated, and are too unsure to count as results. The response to a field didn't converge with the k-points of our usual mesh, and no finer one was run.", "Electronic permittivity ε∞, with the ions held: 11.65. Well below the gap and above the vibrations, the mean gives a refractive index of 3.413.", "Born charges in e, as means over directions: Ga1 +1.80, Ga2 +1.84, Al +1.64, Sb1 −1.83, Sb2 −1.80.", "Where the gap without exact exchange is narrow or closed, as it is here, HSE06's electronic permittivity can be far off."]}, "run_times": {"this_property": ["HSE06 single point (16 atoms, 16 k-points): 26 s on 16 vCPUs (AMD EPYC).", "HSE06 DFPT permittivity and Born charges with their ground state (16 atoms, 16 k-points): 3.6 min on 32 vCPUs (AMD EPYC).", "Together these used 2.0 vCPU-hours."]}}